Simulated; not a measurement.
{"formula": "BaB2S4", "space_group": "Cc", "property": "electronic permittivity and Born charges", "method": {"name": "HSE06 perturbation theory, with the ions held, on the structure from r²SCAN", "program": "dft", "known_error": "In our tests of HSE06 on 19 crystals without moments, the electronic permittivity was typically 2% from the measured one, and at worst 35% too low."}, "notes": ["Those differ slightly, which adds to the error of any difference between the runs, and can by itself fail a check.", "The indices and the reflectance, at normal incidence, hold well below the gap and above the vibrations, and the polarisability is by Clausius and Mossotti's relation. A single permittivity is a mean over directions, and the single index and the reflectance follow from the mean electronic permittivity. The principal indices are listed lowest first, and the birefringence is their spread.", "Tensors have x along a and y in the plane of a and b, and a Born tensor is that of the atom at its site's listed position, with a row for each direction of the field. An element's sites are numbered in the structure's order.", "The structure's stability wasn't tested in HSE06.", "The remaining notes are on the crystal's structure and ground state.", "The gap in r²SCAN is typically 20 to 30% too narrow, by our tests."], "caution": "Some of these results are doubtful; see the notes after them.", "values": {"electronic_permittivity": 4.38, "refractive_index": 2.09, "principal_refractive_indices": [2.01, 2.107, 2.162], "birefringence": 0.153, "reflectance_below_the_gap": 0.125, "electronic_polarisability_Å3_per_formula_unit": 19.2, "electronic_permittivity_tensor": [[4.25, 0, -0.3], [0, 4.44, 0], [-0.3, 0, 4.46]], "born_charges_e": [{"site": "Ba", "mean": 2.75, "tensor": [[2.73, 0.11, -0.05], [-0.28, 2.78, 0.03], [-0.11, 0.24, 2.75]]}, {"site": "B1", "mean": 1.5, "tensor": [[1.16, 0.29, -0.08], [0.05, 1.61, -0.11], [-0.03, -0.29, 1.74]]}, {"site": "B2", "mean": 1.41, "tensor": [[1.43, -0.56, -0.52], [-0.69, 1.68, -0.84], [-0.69, -1.0, 1.13]]}, {"site": "S1", "mean": -1.71, "tensor": [[-1.66, 0.34, 0.12], [0.51, -1.93, 0.28], [0.18, 0.29, -1.53]]}, {"site": "S2", "mean": -1.34, "tensor": [[-1.24, 0.08, 0.26], [-0.04, -1.03, -0.1], [0.25, -0.13, -1.74]]}, {"site": "S3", "mean": -1.3, "tensor": [[-1.07, 0.24, 0.08], [0.23, -1.64, 0.56], [0.11, 0.69, -1.19]]}, {"site": "S4", "mean": -1.33, "tensor": [[-1.34, 0.3, 0.2], [0.41, -1.47, -0.12], [0.29, -0.07, -1.16]]}]}, "structure": {"cell": {"a": 6.744, "b": 15.818, "c": 6.059, "beta": 110.32}, "sites": [["Ba", "4a", 0, 0.1539, 0], ["B", "4a", 0.0714, 0.481, 0.9009], ["B", "4a", 0.312, 0.1331, 0.5866], ["S", "4a", 0.1202, 0.2154, 0.5373], ["S", "4a", 0.2484, 0.4875, 0.7144], ["S", "4a", 0.3165, 0.0497, 0.7935], ["S", "4a", 0.4771, 0.1351, 0.4037]], "relaxed_in": "r²SCAN", "starting_structure": "a measured one from the Crystallography Open Database"}, "ground_state": {"method": "r²SCAN", "program": "dft", "energy_above_hull_meV_per_atom": 0, "magnetic_order": "none"}, "notes_on_the_results": {"notes": ["The field's k-mesh was a little too coarse. So HSE06's response is corrected by two thirds of the change that r²SCAN shows from that mesh to a converged one, since HSE06's electronic permittivity changed by about that share in our tests. Uncorrected, the mean electronic permittivity is 4.31."]}, "run_times": {"this_property": ["HSE06 single point (14 atoms, 12 k-points): 12 s on 16 vCPUs (AMD EPYC).", "HSE06 DFPT permittivity and Born charges with their ground state (14 atoms, 12 k-points): 7.0 min on 16 vCPUs (AMD EPYC).", "r²SCAN DFPT permittivity and Born charges with their ground state (14 atoms, 12 k-points): 38 s on 16 vCPUs (AMD EPYC).", "r²SCAN DFPT permittivity and Born charges with their ground state (14 atoms, 36 k-points, further k-points of its own for the field's response): 20 s on 16 vCPUs (AMD EPYC).", "Together these used 2.2 vCPU-hours."]}}